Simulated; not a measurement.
{"formula": "AlCrCl6", "space_group": "C2", "property": "Bader charges", "method": {"name": "r²SCAN+U+rVV10 (U = 1 eV on Cr), with Bader's analysis of the density", "program": "our DFT code", "known_error": "In our tests on over 100 crystals, our DFT code's and VASP's mean charges of an element differed by 0.01 e in the median, and by about 0.3 e at most, in perchlorates, where our DFT code's match a calculation with all the electrons."}, "notes": ["A Bader charge is not an oxidation state: in a salt it's usually smaller, and in an alloy it also counts how the atoms share the space.", "Our own script averages the atoms' charges, and gives any maximum of the density on a bond between two like atoms of a non-metal or metalloid to those atoms.", "The remaining notes are on the crystal's structure and ground state.", "In our tests on five chlorides and bromides, the gap in r²SCAN with a U was up to 1.5 eV too narrow.", "r²SCAN+U+rVV10 can choose the wrong magnetic order, or give one to a crystal that really has none."], "caution": "The crystal's structure or ground state is in some doubt; see the notes after the results.", "structure": {"cell": {"a": 5.953, "b": 10.305, "c": 6.102, "beta": 108.46}, "sites": [["Al", "2a", 0, 0, 0], ["Cr", "2a", 0, 0.3331, 0], ["Cl", "4c", 0.2183, 0.1646, 0.2312], ["Cl", "4c", 0.2456, 0.99, 0.7713], ["Cl", "4c", 0.251, 0.345, 0.771]], "relaxed_in": "r²SCAN+U+rVV10 (U = 1 eV on Cr)", "starting_structure": "a calculated one from the Open Quantum Materials Database"}, "values": {"mean_charges_e": {"Al": 2.47, "Cr": 1.66, "Cl": -0.69}, "mean_basin_volumes_Å3": {"Al": 4.1, "Cr": 9.0, "Cl": 27.4}}, "ground_state": {"method": "r²SCAN+U+rVV10", "program": "our DFT code", "energy_above_hull_meV_per_atom": 0, "magnetic_order": "ferromagnetic", "kind_of_order_is_decided_in_this_method": false}, "notes_on_the_results": {"notes": ["The remaining notes are on the crystal's structure and ground state.", "The magnetic order is undecided, since the lowest states are too close to rank with confidence.", "The gap depends on the order: in r²SCAN+U+rVV10 and on the same k-points, another state, with opposed spins and no net moment, has a gap that is 0.16 eV wider."]}, "run_times": {"this_property": ["Our DFT code, r²SCAN+U+rVV10 single point with Bader charges (8 atoms, 240 k-points, spin-polarised): 34 s on 16 vCPUs (Intel Xeon)."]}}